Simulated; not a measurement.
{"formula": "Na2NpO4", "space_group": "Pbam", "property": "magnetic ground state among collinear orders", "method": {"name": "r²SCAN", "program": "dft", "known_error": "On compounds of Ce, Yb and the actinides in our tests, it told rightly whether a magnet has a net moment or is an antiferromagnet in 29 of 41, and gave moments to 30 of 43 that have no magnetic order."}, "notes": ["The moments are spins alone, and a site's is that within a sphere whose radius is about 0.4 of its atom's shortest bond.", "A label such as O2 counts that element's sites, in the structure's order.", "The values with spin–orbit coupling rest on a further run, with no atom moved and the spins started along c. All the others leave it out. A small change in an actinide's spin doesn't show that the coupling matters little.", "A partly filled 5f shell has several states in r²SCAN, and a calculation can end in one that is up to 0.1 eV per atom above the lowest, with another gap and another ranking of the magnetic orders.", "The moments on neptunium are the spins alone, without the orbital moment, which opposes the spin and is usually as large or larger. The real moments on neptunium, and their order, may be quite different, or they may vanish.", "r²SCAN puts the filled 5f levels of neptunium too high and the empty ones too low, so the real gap may be much wider than r²SCAN's, as it was by 1.5 to 2 eV in our tests of three dioxides.", "With spin–orbit coupling a gap in r²SCAN is usually too narrow, so it needn't be nearer the real one than the gap without."], "caution": "Some of these results are doubtful; see the notes after them.", "structure": {"cell": {"a": 5.691, "b": 9.633, "c": 3.473}, "sites": [["Na", "4g", 0.0619, 0.3167, 0], ["Np", "2b", 0, 0, 0.5], ["O", "4g", 0.2121, 0.0538, 0], ["O", "4h", 0.1396, 0.8217, 0.5]], "relaxed_in": "r²SCAN", "starting_structure": "a calculated one from the Open Quantum Materials Database"}, "values": {"magnetic_order": "antiferromagnetic", "kind_of_order_is_decided_in_this_method": true, "net_moment_μB_per_formula_unit": 0.0, "site_moments_μB": {"Np": [0.9, -0.9], "O2": [0.04, -0.04]}, "with_spin_orbit": {"sizes_of_spin_moments_μB": {"Np": 0.83}}, "without_it_on_the_same_k_points": {"sizes_of_spin_moments_μB": {"Np": 0.9}}, "list_of_orders": [{"order": "the ground state's order (spins opposed in all of the Np–Np pairs at 3.47 Å, none at 5.59 Å and none at 5.69 Å)", "energy_meV_per_magnetic_atom": -5.9}, {"order": "spins opposed in all of the Np–Np pairs at 3.47 Å, half at 5.59 Å and all at 5.69 Å", "energy_meV_per_magnetic_atom": -5.6}, {"order": "spins opposed in all of the Np–Np pairs at 3.47 Å, half at 5.59 Å and none at 5.69 Å", "energy_meV_per_magnetic_atom": -5.5}, {"order": "spins opposed in all of the Np–Np pairs at 3.47 Å, all at 5.59 Å and none at 5.69 Å", "energy_meV_per_magnetic_atom": -5.0}, {"order": "parallel spins", "energy_meV_per_magnetic_atom": 0}]}, "ground_state": {"method": "r²SCAN", "program": "dft", "energy_above_hull_meV_per_atom": 0}, "notes_on_the_results": {"notes": ["By their coarse meshes of k-points, the list's energies can be several meV off.", "Spins are opposed in all of the Np–Np pairs at 3.47 Å. The spins form alternating (001) layers, 3.5 Å apart.", "This is the lowest state found from nine collinear starts. The list's distances and energies, per Np, are from rougher runs with fewer k-points, on the structure relaxed from parallel spins. With the full k-points, and relaxed only where that promised a gain, this state lies 5.9 meV per Np below parallel spins. Relaxing this order promised next to no gain, so its structure is the one to which the parallel start relaxed. The list leaves out further states, from +0.2 up."]}}